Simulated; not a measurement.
{"material": "amorphous Ge₄₀Se₃₈Te₂₂", "nominal_atomic_percent": {"Ge": 40.0, "Se": 38.0, "Te": 22.0}, "how_its_cells_were_made": "A learned potential (a NEP) cooled 6 melts of about 100 atoms (starting temperature 1200 K) at 0.7 K/ps, under 0.3 GPa, and another, PET-MAD, annealed them. VASP, in r²SCAN+rVV10 without spin, then relaxed each glass's atoms and volume at 0 K. The melts were cooled under a load, which was chosen to bring six trial glasses near their measured densities. So fast a quench leaves more disorder than a real glass has, and the composition may really crystallise or unmix.", "cells": 6, "density": {"method": "The volume that VASP's r²SCAN+rVV10 gave after the learned potential's quench.", "known_error": "It was about 4% under the measured density in 32 chalcogenide glasses and films.", "g_per_cm3": 4.84}, "thermal_conductivity": {"method": "Calculated by the harmonic theory of Allen and Feldman, in r²SCAN+rVV10 without spin, by our plane-wave PAW DFT code. That relaxed each cell's atoms again at its volume, to 0.003 eV/Å, and found its force constants by perturbation theory, at 300 eV and Γ. They were interpolated to 4×4×4 wavevectors, with the long-ranged forces of the Born charges. Those forces are left out in cells 1 and 4, and the levels there are smeared by 0.05 eV. A mode's diffusivity sums its couplings to the others by the heat flux, and we gave that sum's delta function a Gaussian's standard deviation of 0.36 to 0.37 meV, which is four spacings of the lower half of the modes. The modes have Bose–Einstein statistics, and the structure is frozen at every temperature. Anharmonicity, the long free paths of sound waves, any electrons' heat and a film's interfaces are left out.", "known_error": "It usually reads low, and it failed its check on changes. For about 35 chalcogenide glasses and films at room temperature, it gave a median of about 0.75 of the measured value, and 0.6 to 1.15 for eight in ten. Most bulk selenides read about 0.7, as did Ge₂Sb₂Te₅, the best-measured film, while one laboratory's films and two Te-rich glasses mostly read high. It followed the changes among bulk Ge–Ga–Se glasses, but among like tellurides it did worse than assuming none. Other temperatures are unchecked, and many such glasses soften or crystallise below 600 K.", "numerical_tests": "In tests on about ten chalcogenide cells, another k-point moved the value at 300 K by up to 4%, and the recommended 500 eV by about 1% at most. Leaving out the Born charges' forces lowered it by 2 to 6%. VASP's force constants, with our own sum, gave 7% more in one cell. Twice the atoms moved GeSe₂'s by −1 ± 3%.", "at_300_k_w_per_m_k": 0.155, "its_standard_error_over_the_cells": 0.002, "by_cell_at_300_k_w_per_m_k": {"1": 0.151, "2": 0.154, "3": 0.16, "4": 0.158, "5": 0.161, "6": 0.148}, "thermal_diffusivity_at_300_k_mm2_per_s": 0.117, "by_temperature_w_per_m_k": {"100 K": 0.142, "150 K": 0.15, "200 K": 0.153, "250 K": 0.155, "300 K": 0.155, "400 K": 0.156, "500 K": 0.157, "600 K": 0.157}, "notes_on_the_results": {"cautions": ["Cell 1: Its response to a field was very uneven, or off by over 10% by the program's estimate, so it was run again without the field."]}}, "minimum_thermal_conductivity": {"method": "Cahill and Pohl's formula, for comparison, with the speeds of sound from Voigt's averages of VASP's r²SCAN+rVV10 elastic constants. For those a learned potential proposed how the ions follow a strain.", "known_error": "It reads high. For about 35 chalcogenides, the value at 300 K was a median 1.3 times the measured one, and 1.1 to 2.1 for eight in ten. Such cells' Young's moduli average about 14% under the measured ones, so the speeds are probably a little low.", "longitudinal_and_transverse_speeds_km_per_s": [2.41, 1.32], "at_300_k_w_per_m_k": 0.29, "at_high_temperature_w_per_m_k": 0.29}, "thermodynamics": {"method": "Our harmonic sums over the same r²SCAN+rVV10 modes of our DFT code, at constant volume.", "known_error": "They weren't checked against measurements. They leave out anharmonicity, expansion, the glass transition and the configurational entropy.", "heat_capacity_j_per_g_k": {"100 K": 0.207, "150 K": 0.243, "200 K": 0.259, "250 K": 0.268, "300 K": 0.274, "400 K": 0.279, "500 K": 0.282, "600 K": 0.283}, "vibrational_entropy_at_300_k_j_per_k_and_mole_of_atoms": 42.4, "zero_point_energy_mev_per_atom": 24.9}, "vibrations": {"method": "Our sums over the same harmonic r²SCAN+rVV10 modes and Allen–Feldman diffusivities of our DFT code, with the cells pooled. A participation ratio is 1 where all atoms share a mode's energy equally.", "known_error": "They weren't checked against measurements. In four cells of various glasses, VASP's wavenumbers agreed within about 5 cm⁻¹ (root mean square). So small a cell describes the lowest band poorly, and overstates a localised mode's participation ratio.", "columns": ["per cent of the modes", "their mean diffusivity in mm²/s", "per cent of the conductivity at 300 K", "their mean participation ratio at Γ", "per cent of the infrared intensity at Γ, by the Born charges of cells 2, 3, 5 and 6"], "by_wavenumber_per_cm": {"0 to 20": [2.1, 0.539, 10.0, 0.34, 0.5], "20 to 40": [8.4, 0.302, 22.7, 0.43, 1.7], "40 to 60": [11.4, 0.215, 21.8, 0.45, 2.9], "60 to 80": [12.5, 0.165, 18.3, 0.47, 4.2], "80 to 100": [11.1, 0.121, 11.8, 0.42, 5.8], "100 to 120": [7.3, 0.082, 5.3, 0.33, 5.9], "120 to 140": [5.3, 0.053, 2.4, 0.22, 6.1], "140 to 160": [5.6, 0.03, 1.5, 0.15, 8.7], "160 to 180": [5.4, 0.029, 1.3, 0.16, 8.2], "180 to 200": [5.5, 0.024, 1.1, 0.14, 8.6], "200 to 220": [4.8, 0.025, 1.0, 0.13, 9.9], "220 to 240": [4.8, 0.021, 0.8, 0.11, 9.4], "240 to 260": [5.2, 0.022, 0.9, 0.11, 11.8], "260 to 280": [4.5, 0.017, 0.6, 0.11, 8.1], "280 to 300": [4.2, 0.014, 0.4, 0.09, 5.2], "300 to 320": [1.5, 0.008, 0.1, 0.05, 3.1]}}, "dielectric_response": {"method": "Perturbation theory in r²SCAN+rVV10 by our DFT code, on one shifted k-point, with the ions' part from the harmonic modes at Γ. One soft mode can dominate that part in a cell, so these are medians over cells 2, 3, 5 and 6.", "known_error": "These weren't checked against measurements, and defect levels in a quenched cell's gap can inflate them. In 99 chalcogenide cells the electronic constant was a median 6% above that of a method in VASP, and the static one 9%. In cells 2, 3, 5 and 6, the program warned that the k-points may be too few for this response.", "electronic_dielectric_constant": 11.9, "static_dielectric_constant": 22.5, "mean_born_charges_e": {"Ge": 2.27, "Se": -1.68, "Te": -1.21}}, "run_times": ["r²SCAN+rVV10 relaxation, perturbation theory with a field and Allen–Feldman sums in our DFT code, 5 runs (100 atoms): 979 to 1,363 s each on 16 vCPUs (AMD EPYC).", "r²SCAN+rVV10 relaxation, perturbation theory and Allen–Feldman sums in our DFT code, 2 runs (100 atoms): 1,038 to 1,202 s each on 16 vCPUs (AMD EPYC)."]}